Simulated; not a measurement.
{"formula": "C8H7BrO", "space_group": "Cc", "property": "refractive index and optical absorption", "method": {"name": "r²SCAN+rVV10 by independent particles, moved to HSE06's gap, without excitons, local fields, phonons or spin–orbit coupling", "program": "dft", "known_error": "In our tests on three crystals of molecules or rare-gas atoms the refractive index was 6 to 9% too high, partly because their relaxed cells are denser than the measured ones."}, "notes": ["Local fields, which are strong in a molecule or a molecular ion, would lower the index most along its bonds, and can halve the birefringence, though they hardly changed a carbonate's.", "The onsets rest on HSE06's gap, which is too narrow in such crystals, and leave out excitons, which lower a real edge and so take back much of that error, or reverse it. In our two tests, that gap lay 0.3 and 0.4 eV above the measured edge of absorption.", "Coordinates of k are in the reciprocal axes of the conventional cell.", "The remaining notes are on the crystal's structure and ground state.", "In a crystal of molecules, the gap in r²SCAN+rVV10 was typically 35 to 45% narrower than by G₀W₀ in our tests."], "structure": {"cell": {"a": 18.412, "b": 6.743, "c": 5.795, "beta": 95.91}, "sites": [["C", "4a", 0, 0.1784, 0], ["C", "4a", 0.0335, 0.3209, 0.5731], ["C", "4a", 0.0723, 0.1932, 0.9543], ["C", "4a", 0.0898, 0.2627, 0.7397], ["C", "4a", 0.1667, 0.2711, 0.6826], ["C", "4a", 0.226, 0.2254, 0.8719], ["C", "4a", 0.4452, 0.2629, 0.3315], ["C", "4a", 0.4611, 0.1904, 0.1175], ["H", "4a", 0.0476, 0.3758, 0.4079], ["H", "4a", 0.1147, 0.1517, 0.0891], ["H", "4a", 0.2263, 0.0659, 0.909], ["H", "4a", 0.2175, 0.3027, 1.0321], ["H", "4a", 0.2787, 0.2663, 0.8172], ["H", "4a", 0.4175, 0.1447, -0.0116], ["H", "4a", 0.4864, 0.3776, 0.6651], ["O", "4a", 0.1804, 0.3091, 0.4847], ["Br", "4a", 0.3468, 0.2813, 0.398]], "relaxed_in": "r²SCAN+rVV10", "starting_structure": "a measured one from the Crystallography Open Database"}, "values": {"refractive_index_at_long_wavelengths": 1.81, "electronic_permittivity": 3.26, "refractive_index_at_589_nm": 1.86, "refractive_index_at_589_nm_by_polarisation": {"along b": 1.59, "at 24° from c": 1.83, "at 18° from a": 2.12}, "birefringence_at_long_wavelengths": 0.456, "birefringence_at_589_nm": 0.532, "abbe_number": 19, "onset_of_direct_absorption_at_1_per_μm_eV": 4.29, "onset_above_band_gap_eV": 0.0, "onset_of_direct_absorption_at_10_per_μm_eV": 4.29, "direct_absorption_at_589_nm_per_μm": 0, "efficiency_of_an_ideal_solar_cell_0.5_μm_thick_by_direct_absorption_percent": 0.0}, "ground_state": {"method": "r²SCAN+rVV10", "program": "dft", "energy_above_hull_meV_per_atom": 197, "magnetic_order": "none"}, "notes_on_the_results": {"notes": ["Every transition is moved up by 0.88 eV, which makes the least direct gap 4.29 eV, as in HSE06. That is also its band gap.", "The transition across r²SCAN+rVV10's least direct gap, at a point near k = (0.42, 0.39, 0.36), is weak: its Kane energy 2|p|²/m is 0.21 eV, as a mean over polarisations. The first transition at that point whose mean Kane energy is 1 eV or more lies 0.28 eV higher. But absorption is strong just above that gap, so the transition across the least direct gap doesn't describe the edge.", "Up to 11 eV, the mean ε₂, smoothed by 0.1 eV, has peaks of 6.1 at 4.6 eV, 4.0 at 6.3 eV, 2.4 at 7.5 eV and 3.4 at 9.5 eV.", "The remaining notes are on the crystal's structure and ground state.", "Its volume ends 6% smaller than in the measured structure from which it began. The calculation leaves out thermal and zero-point expansion."]}, "run_times": {"this_property": ["HSE06 single point with band energies (34 atoms, 15 k-points, bands at 7 k-points): 32 s on 16 vCPUs (AMD EPYC).", "r²SCAN+rVV10 single point with independent-particle optics (34 atoms, 48 k-points, 24-point k-mesh for the optics, 137 bands, k·p interpolation between the k-points): 15 s on 16 vCPUs (AMD EPYC).", "r²SCAN+rVV10 single point with independent-particle optics (34 atoms, 48 k-points, 1 k-point for the optics, 49 empty bands): 17 s on 16 vCPUs (AMD EPYC).", "Together these used 17 vCPU-minutes."]}}